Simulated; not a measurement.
{"material": "amorphous Sr₀.₈Zr₀.₂O₁.₂ on GaN", "family": "amorphous insulators on GaN and silicon carbide", "design": {"channel": "GaN", "host": "Sr", "guest": "Zr", "share": 0.2, "nitrogen": 0}, "what": "one cell of amorphous Sr₀.₈Zr₀.₂O₁.₂", "formula": "Sr36Zr9O54", "method": "Quenched from the melt with the learned potential PET-MAD, which also gave the vibrations, and relaxed with its cell in r²SCAN (our DFT code). The gap with vibrations is from one snapshot, so its difference from the gap at rest is noisy. A gap is at Γ. It passes over one filled level for every 20 anions, and up to as many empty ones that are spread over fewer than ten atoms. Our DFT code is version 0.2.0, and VASP is version 6.6.1, in our patched build r10. PET-MAD gives forces in two ways, as the gradient of its energy and by a quicker direct prediction, which needn't agree with it. This cell was quenched with the gradient, and the glasses in the method's own check against measurements with the direct forces. The optical permittivity is from r²SCAN in VASP.", "check_against_measurements": {"summary": "Barriers for holes were compared with 18 photoemission values from three groups, mostly of simple oxides on GaN. A change of insulator within one group's values was 0.63 eV off, against 1.03 eV for predicting no change, but among the metal oxides alone it was hardly better than predicting no change. Barriers for electrons failed the same check (1.6 eV off, no better than no change), and oxynitrides, the interface's own dipole and the other properties are unchecked.", "properties": {"barrier for holes": {"bar": "missed, with an error in a change of 0.63 eV, where 0.5 was allowed and predicting no change gives 1.03", "least_change_taken_as_resolved": "0.65 eV"}}, "failed": {"barrier for electrons": "an error in a change of 1.63 eV, against a bar of 0.50 and 1.60 for predicting no change"}}, "known_limit": "Against 12 measured cases on GaN and SiC, ten of this method's conduction edges were within about 0.8 eV, as often high as low. MgO's was about 3 eV too low, and that of an oxide of Al and Ti 1.5 eV too high. So a change in the barrier for electrons between insulators was no better than predicting none.", "caveats": ["By our own rule, a cell is partly crystallised if its cations' strongest Bragg peak is over half a perfect crystal's. Glassy ones have 0.15 to 0.4 of it, and some lie between.", "The hybrid's gaps of these glasses can miss those of real films by about 2 eV either way. Silica's is 9.9 eV against a measured 8.9 (Afanas'ev and Stesmans, 2000), and MgO's barriers on GaN are 2.3 eV for holes and 0.1 for electrons, against a measured 1.2 and 2.8 (Supardan and colleagues, 2019)."], "quench_ps": 13.8, "partly_crystallised": false, "density_g_cm3": 4.554, "optical_permittivity_zz": 3.413, "gap_ev": {"r2scan": 3.254, "hse06": 4.205, "dielectric_dependent_pbe0": 5.303, "dielectric_dependent_pbe0_with_vibrations": 5.088}, "cations": {"Sr": {"anions_around": 5.667, "median_bond_angstrom": 2.552}, "Zr": {"anions_around": 5.0, "median_bond_angstrom": 2.033}}, "largest_force_left_ev_angstrom": 0.044, "structure_from_learned_potential": {"lattice_angstrom": [[12.136, 0.0, 0.0], [0.0, 12.136, 0.0], [0.0, 0.0, 12.136]], "sites_fractional": [["O", 0.4135, 0.526, 0.146], ["Sr", 0.0665, 0.1949, 0.0406], ["Sr", 0.6084, 0.7801, 0.4937], ["Sr", 0.5751, 0.3969, 0.1426], ["Zr", 0.7467, 0.0015, 0.951], ["O", 0.1054, 0.0001, 0.0385], ["Zr", 0.8561, 0.9831, 0.5818], ["Sr", 0.6243, 0.9861, 0.2839], ["Sr", 0.2305, 0.6367, 0.7644], ["Sr", 0.9859, 0.6804, 0.9393], ["O", 0.9622, 0.1357, 0.2362], ["O", 0.4852, 0.0431, 0.4386], ["Sr", 0.5822, 0.0395, 0.6202], ["Sr", 0.06, 0.2087, 0.6388], ["O", 0.1389, 0.796, 0.9016], ["O", 0.6759, 0.3522, 0.5255], ["O", 0.3829, 0.5221, 0.597], ["O", 0.7021, 0.2766, 0.2713], ["Sr", 0.2743, 0.1187, 0.8257], ["O", 0.1999, 0.3002, 0.513], ["Sr", 0.0957, 0.2659, 0.3176], ["Sr", 0.1041, 0.7039, 0.2489], ["O", 0.002, 0.8914, 0.6528], ["O", 0.8575, 0.8552, 0.947], ["O", 0.7378, 0.0456, 0.4831], ["Sr", 0.0606, 0.4007, 0.8348], ["O", 0.6745, 0.1541, 0.9266], ["Sr", 0.7906, 0.4894, 0.653], ["O", 0.2105, 0.3025, 0.1669], ["Sr", 0.8491, 0.231, 0.843], ["O", 0.316, 0.3208, 0.7832], ["O", 0.4172, 0.6444, 0.8626], ["Sr", 0.834, 0.2145, 0.4136], ["O", 0.9841, 0.8493, 0.2986], ["Zr", 0.5415, 0.4615, 0.5447], ["O", 0.9192, 0.3397, 0.0068], ["O", 0.511, 0.454, 0.3804], ["Sr", 0.3192, 0.125, 0.5069], ["O", 0.6748, 0.6317, 0.9097], ["Zr", 0.9508, 0.7234, 0.6103], ["O", 0.2997, 0.8045, 0.673], ["Zr", 0.3344, 0.1675, 0.1824], ["Sr", 0.9316, 0.9462, 0.133], ["O", 0.4427, 0.3026, 0.5733], ["Zr", 0.2146, 0.8873, 0.0137], ["O", 0.94, 0.3881, 0.3504], ["Sr", 0.3233, 0.4363, 0.2952], ["O", 0.1598, 0.4693, 0.6742], ["O", 0.9641, 0.0906, 0.5138], ["Sr", 0.0608, 0.4853, 0.4933], ["O", 0.9023, 0.604, 0.5047], ["O", 0.7128, 0.5437, 0.195], ["Sr", 0.5211, 0.2741, 0.7831], ["O", 0.2091, 0.8886, 0.4555], ["O", 0.1129, 0.7062, 0.5962], ["O", 0.595, 0.8532, 0.6662], ["O", 0.6465, 0.5867, 0.512], ["O", 0.2498, 0.7971, 0.1482], ["O", 0.2401, 0.1069, 0.3128], ["Sr", 0.298, 0.6768, 0.493], ["O", 0.1684, 0.5373, 0.9416], ["O", 0.1964, 0.0453, 0.6503], ["O", 0.6201, 0.8992, 0.9193], ["O", 0.8959, 0.0855, 0.9735], ["O", 0.1869, 0.5655, 0.3641], ["Sr", 0.8425, 0.7313, 0.3468], ["Sr", 0.3562, 0.9133, 0.3164], ["Sr", 0.3153, 0.3787, 0.9907], ["Sr", 0.0022, 0.9762, 0.8455], ["O", 0.8257, 0.8214, 0.5391], ["Sr", 0.4948, 0.0541, 0.9844], ["Sr", 0.8038, 0.2006, 0.1214], ["O", 0.7322, 0.0049, 0.1153], ["Sr", 0.7489, 0.4626, 0.3748], ["O", 0.5154, 0.4099, 0.9445], ["Sr", 0.5365, 0.6334, 0.277], ["O", 0.9367, 0.6645, 0.1315], ["Sr", 0.5503, 0.2409, 0.3965], ["Zr", 0.5486, 0.5454, 0.8604], ["O", 0.5933, 0.4682, 0.7216], ["Sr", 0.4505, 0.8496, 0.7952], ["O", 0.3341, 0.1819, 0.0139], ["Zr", 0.2955, 0.3829, 0.6314], ["O", 0.3376, 0.9431, 0.9308], ["O", 0.4398, 0.7532, 0.3897], ["O", 0.438, 0.2767, 0.2355], ["O", 0.6729, 0.794, 0.2767], ["Sr", 0.3134, 0.6417, 0.0343], ["O", 0.0735, 0.1916, 0.8369], ["O", 0.8976, 0.6583, 0.7483], ["O", 0.8146, 0.0206, 0.7377], ["Sr", 0.7329, 0.7879, 0.7888], ["Sr", 0.9037, 0.471, 0.1546], ["Sr", 0.0688, 0.0047, 0.3641], ["O", 0.4613, 0.0884, 0.7673], ["Zr", 0.1742, 0.8849, 0.6124], ["O", 0.9201, 0.3486, 0.6945], ["O", 0.4411, 0.0355, 0.1791], ["Sr", 0.7313, 0.7242, 0.0828]]}, "structure_after_r2scan": {"lattice_angstrom": [[12.368, -0.002, -0.235], [-0.002, 12.351, 0.064], [-0.235, 0.064, 11.557]], "sites_fractional": [["O", 0.407, 0.5154, 0.1478], ["Sr", 0.0608, 0.1935, 0.0407], ["Sr", 0.6055, 0.7728, 0.4892], ["Sr", 0.5737, 0.3951, 0.1623], ["Zr", 0.7479, 0.0048, 0.9322], ["O", 0.1071, 0.0023, 0.0428], ["Zr", 0.8554, 0.9784, 0.57], ["Sr", 0.6264, 0.9882, 0.2834], ["Sr", 0.2148, 0.6394, 0.773], ["Sr", 0.9879, 0.692, 0.949], ["O", 0.9649, 0.1434, 0.2351], ["O", 0.4934, 0.0363, 0.4491], ["Sr", 0.5942, 0.0223, 0.64], ["Sr", 0.0703, 0.2133, 0.6305], ["O", 0.1362, 0.8071, 0.9002], ["O", 0.6776, 0.3541, 0.5427], ["O", 0.3886, 0.5194, 0.5796], ["O", 0.7057, 0.2758, 0.2688], ["Sr", 0.2768, 0.1172, 0.8246], ["O", 0.2074, 0.3044, 0.5075], ["Sr", 0.1072, 0.2731, 0.3142], ["Sr", 0.1005, 0.7292, 0.2835], ["O", 0.0006, 0.8862, 0.6466], ["O", 0.8539, 0.8613, 0.9469], ["O", 0.7385, 0.0482, 0.4716], ["Sr", 0.0575, 0.4041, 0.8374], ["O", 0.6763, 0.1534, 0.8907], ["Sr", 0.7886, 0.4934, 0.6655], ["O", 0.219, 0.2952, 0.1577], ["Sr", 0.8541, 0.2286, 0.818], ["O", 0.3227, 0.3168, 0.7822], ["O", 0.3987, 0.628, 0.8773], ["Sr", 0.8497, 0.2124, 0.3984], ["O", 0.9647, 0.8682, 0.322], ["Zr", 0.5462, 0.4618, 0.5441], ["O", 0.9173, 0.342, 0.9937], ["O", 0.5294, 0.4536, 0.3692], ["Sr", 0.3442, 0.1272, 0.5317], ["O", 0.6562, 0.6412, 0.9116], ["Zr", 0.9447, 0.7223, 0.6095], ["O", 0.2925, 0.7984, 0.6744], ["Zr", 0.3408, 0.1644, 0.1864], ["Sr", 0.9254, 0.959, 0.1381], ["O", 0.4469, 0.3094, 0.5671], ["Zr", 0.2168, 0.8935, 0.0175], ["O", 0.9461, 0.3872, 0.3438], ["Sr", 0.3328, 0.4298, 0.3133], ["O", 0.1711, 0.4712, 0.6772], ["O", 0.9628, 0.0911, 0.5188], ["Sr", 0.0584, 0.4902, 0.4957], ["O", 0.8984, 0.6042, 0.4989], ["O", 0.7195, 0.5507, 0.1993], ["Sr", 0.5264, 0.2722, 0.7813], ["O", 0.1988, 0.8644, 0.4406], ["O", 0.1036, 0.7013, 0.5919], ["O", 0.5782, 0.8359, 0.6684], ["O", 0.6522, 0.5857, 0.5174], ["O", 0.2411, 0.8005, 0.1575], ["O", 0.2462, 0.1048, 0.3168], ["Sr", 0.2997, 0.6748, 0.4936], ["O", 0.1387, 0.5523, 0.9476], ["O", 0.1924, 0.0358, 0.6342], ["O", 0.6203, 0.9065, 0.9052], ["O", 0.8944, 0.0901, 0.9652], ["O", 0.1873, 0.5628, 0.3584], ["Sr", 0.8345, 0.73, 0.3389], ["Sr", 0.3601, 0.9148, 0.3267], ["Sr", 0.3272, 0.3737, 0.9926], ["Sr", 0.0024, 0.9772, 0.8428], ["O", 0.8123, 0.817, 0.5471], ["Sr", 0.5006, 0.0501, 0.9852], ["Sr", 0.7975, 0.2102, 0.1032], ["O", 0.727, 0.0195, 0.1049], ["Sr", 0.7562, 0.4611, 0.3829], ["O", 0.5234, 0.4034, 0.9542], ["Sr", 0.5365, 0.6326, 0.2665], ["O", 0.9348, 0.6769, 0.1483], ["Sr", 0.5687, 0.2305, 0.4121], ["Zr", 0.5374, 0.5425, 0.8708], ["O", 0.5874, 0.4724, 0.7286], ["Sr", 0.4455, 0.8269, 0.8054], ["O", 0.3551, 0.1827, 0.0102], ["Zr", 0.3013, 0.3874, 0.6279], ["O", 0.3408, 0.9432, 0.9321], ["O", 0.4373, 0.7444, 0.3838], ["O", 0.4409, 0.2691, 0.2524], ["O", 0.6643, 0.7971, 0.2682], ["Sr", 0.2858, 0.6322, 0.0586], ["O", 0.0749, 0.1888, 0.8319], ["O", 0.8969, 0.6563, 0.7543], ["O", 0.8083, 0.0091, 0.731], ["Sr", 0.73, 0.7822, 0.7813], ["Sr", 0.9083, 0.4798, 0.1515], ["Sr", 0.0772, 0.0144, 0.3725], ["O", 0.4474, 0.0971, 0.7374], ["Zr", 0.1686, 0.876, 0.6064], ["O", 0.9314, 0.3574, 0.6784], ["O", 0.4419, 0.0314, 0.1816], ["Sr", 0.7316, 0.731, 0.0798]]}, "run_times": ["r²SCAN and HSE06 on the channel's crystal in our DFT code (4 atoms): 11 s on 16 vCPUs (Intel Xeon).", "melt and quench of the insulator on the channel with PET-MAD, 10 runs (287 atoms): 1,394 to 1,712 s each on 16 vCPUs (AMD EPYC).", "r²SCAN relaxation of the stack in our DFT code, 10 runs (377 atoms): 481 to 1,239 s each on 16 vCPUs (AMD EPYC, Intel Xeon).", "melt, quench and vibrations of the glass with PET-MAD, on its energy's gradient, 6 runs (99 atoms): 2,313 to 2,457 s each on 4 vCPUs (AMD EPYC).", "r²SCAN relaxation of the glass in our DFT code, 6 runs (99 atoms): 194 to 724 s each on 16 vCPUs (AMD EPYC, Intel Xeon).", "levels of the glass in our DFT code, once with HSE06 and twice with dielectric-dependent PBE0, 6 runs (99 atoms): 250 to 419 s each on 16 vCPUs (AMD EPYC)."]}